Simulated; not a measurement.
{"material": "amorphous In₂O₃", "defect": "H in place of O", "method": "These results are calculated by density functional theory, in the hybrid HSE06 unless a key names another functional. The film is modelled by 6 periodic cells, with no surface, which were chosen from 8 for a low energy and a wide gap. First the learned potential PET-MAD-S 1.6 quenched them from the melt at about 60 K/ps, with springs to keep hot anions from pairing. r²SCAN then aged each by keeping whichever of over 100 local disturbances lowered it, and r²SCAN+rVV10 relaxed it to zero stress. Plain r²SCAN then relaxed its atoms once more. Each site is a random O atom of a cell. The film only relaxes about the defect, and isn't melted or annealed with it, so an impurity that was there during growth may be bonded otherwise. Our plane-wave PAW DFT code relaxed each charge at fixed volume and spin, first in r²SCAN (500 eV) from distorted starts and from the neighbouring charges' structures, and then in HSE06 (450 eV) from the best of those, at the k-point (¼, ¼, ¼), with Γ too for the band edges. Spin–orbit coupling and zero-point motion are left out. Charged cells have Kumagai and Oba's correction, and vertical levels that of Gake et al., both in our own code, with the film's dielectric constants from perturbation theory in r²SCAN, at Γ in one to three of its cells.", "known_error": "In our tests, mostly on vacancies, H and main-group guests in oxides and nitrides, a site's thermodynamic level in HSE06 moved by 0.05 eV in VASP at the same structures (root mean square), by 0.2 in a cell four times as large, and by 0.2 with 60% more starts, which moved a mean of six sites by 0.1. Most hardly moved, and a few by 1 eV or more. Those starts moved HSE06's vertical levels by 0.4 eV, and formation energies in both HSE06 and r²SCAN by 0.2, apart from two sites in Si₃N₄. Where we compared them, HSE06's gaps of such cells lay from about 1.5 eV under measured ones (SiO₂ and AlN) to about 1 over (Nb₂O₅), so whether a level near an edge is in a real film's gap isn't settled.", "check_against_measurements": "In HSE06, eleven vertical levels in amorphous oxides were 0.9 eV from measured absorption, photoemission and detrapping energies (root mean square), which misses our bar of 0.6, though an absorption also has the attraction that these leave out. The error in a change was 1.2 eV, against 2.1 for predicting none. HSE06's thermodynamic levels in two silicate glasses failed against redox potentials in melts: under 80% of pairs were in order, and changes were worse than predicting none. A melt compensates each charge and these cells don't, and the errors follow the defect's charge, by about 1 eV for each unit.", "definitions": "A level is the Fermi level at which two relaxed charges are equal in energy, whatever barrier lies between them. A vertical level keeps the atoms of its first charge, and has no attraction between electron and hole. Each method's edges are its own highest filled and lowest empty levels of the same cell with nothing added. They can be tail states, and they and the film's own traps can lie on the miscoordinated atoms that a fast quench leaves. U is the level at which a charge gains an electron less that at which it loses one. It is given only at sites where every carrier is on or beside the defect, so its mean needn't be the difference of the mean levels. A carrier counts as spread if under about half of it lies in a sphere of 15 atoms' volume. So small a cell can't hold a shallow, hydrogen-like state. A state with no unpaired electron is spin-restricted. Each method has its own state of each charge, which is the lowest that it found, except that one with a spread carrier has to be 0.7 eV lower to count, and one with a carrier trapped elsewhere 0.5 eV. Charges that weren't tried can be lower, as the film itself can trap further carriers. A bond is any contact within 0.45 Å of the covalent radii's sum that no third atom bridges at over 80°. Formation energies have the Fermi level at the method's own valence edge, and exchange atoms with H₂ molecules and O₂ molecules. They leave out what the glass itself gained, where undoing the defect shows a gain.", "charges_tried": ["+1", "0", "−1"], "sites": 6, "levels": [{"charges": "+1/0", "above_valence_edge_in_hse06_ev": null, "below_conduction_edge_in_hse06_ev": null, "above_valence_edge_by_site_in_hse06_ev": [null, null, null, null, null, null], "notes_on_hse06": ["At all 6 sites there is no value, as a carrier is spread over the cell at charge 0."]}, {"charges": "0/−1", "above_valence_edge_in_hse06_ev": null, "below_conduction_edge_in_hse06_ev": null, "above_valence_edge_by_site_in_hse06_ev": [null, null, null, null, null, null], "notes_on_hse06": ["At all 6 sites there is no value, as a carrier is spread over the cell at charge 0 and −1."]}], "states_in_hse06": [{"charge": "+1", "sites_where_it_is_the_lowest_of_the_charges_tried_somewhere_in_the_gap": 6, "sites_by_unpaired_electrons": {"0": 6}, "bonds_of_the_added_H": {"In": {"mean_number": 1.7, "mean_length_angstrom": 1.97}}, "formation_energy_in_hse06_ev": {"mean": 0.25, "standard_deviation": 0.33, "sites": 6}, "formation_energy_in_r2scan_ev": {"mean": 1.29, "standard_deviation": 0.35, "sites": 6}}, {"charge": "0", "sites_by_where_its_carriers_lie": {"some spread over the cell": 6}, "sites_where_it_is_the_lowest_of_the_charges_tried_somewhere_in_the_gap": 0}, {"charge": "−1", "sites_by_where_its_carriers_lie": {"some spread over the cell": 6}, "sites_where_it_is_the_lowest_of_the_charges_tried_somewhere_in_the_gap": 0}], "film": {"cells": 6, "atoms_in_a_cell": {"In": 42, "O": 63}, "atoms_of_all_its_cells_by_number_of_bonds_in_r2scan": {"In": {"4": 3, "5": 90, "6": 153, "7": 6}, "O": {"3": 90, "4": 288}}, "density_in_r2scan_rvv10_g_per_cm3": 7.04, "static_dielectric_constant_in_r2scan": 15.31, "electronic_dielectric_constant_in_r2scan": 4.63, "gap_in_hse06_ev": 2.12, "gap_in_r2scan_ev": 1.12, "cells_found_to_trap_one_hole_stably_with_nothing_added_in_hse06": "6 of 6", "level_of_that_hole_above_valence_edge_in_hse06_ev": {"mean": 0.68, "standard_deviation": 0.09, "sites": 6}, "cells_found_to_trap_one_electron_stably_with_nothing_added_in_hse06": "0 of 6"}, "run_times": ["a batch of r²SCAN relaxations in our DFT code, 63 runs (105 atoms): 16 to 653 s each on 16 vCPUs (AMD EPYC).", "a batch of r²SCAN single points in our DFT code, 6 runs (105 atoms): 11 to 14 s each on 16 vCPUs (AMD EPYC).", "a batch of HSE06 relaxations in our DFT code, 33 runs (2 to 105 atoms): 13 to 1,047 s each on 16 vCPUs (AMD EPYC).", "a batch of HSE06 single points in our DFT code, 6 runs (105 atoms): 35 to 50 s each on 16 vCPUs (AMD EPYC)."]}